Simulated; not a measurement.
{"formula": "Mg3Ag4Al2", "space_group": "C2/m", "property": "optical response and colour of a metal", "method": {"name": "r²SCAN", "program": "dft", "known_error": "In our tests on 21 metals, its reflectance near 633 nm missed the measured one by 4 percentage points in the median, but by 19 to 28 in copper, TiN and AuAl₂, and in an earlier test by 38 in VN."}, "notes": ["The spectrum is that of independent particles, without local fields or spin–orbit coupling. The free electrons' damping isn't calculated, but taken as 0.1 eV. The transitions between bands are smeared by 0.1 eV, and their lifetimes, which would smooth peaks and dips, are left out.", "A reflectance is a flat surface's at normal incidence, and the colour is that of its mirror reflection in daylight. They and ε are means over polarisations. The film is free-standing and has that mean ε, and the sunlight is AM1.5G. The sphere is far smaller than the wavelength, and a value for a range is a mean over photon energy. The dip is the lowest clear local minimum from 390 to 750 nm, and its place is only rough.", "r²SCAN puts the filled d bands of Ag too high, so any transitions from them begin too low, in a true metal by some tenths of an eV.", "The lowest plasmon is taken as the first energy at which ε₁ rises through zero with an ε₂ under 2, or under 5 if that zero is sharp. The strongest peak of energy loss can lie far higher. Over 8 eV ε₁ often grazes zero, so the plasmon can be many eV wide, and another zero could have counted. Its energy hasn't been tested against measurement."], "values": {"unscreened_plasma_energy_of_free_electrons_eV": 6.53, "least_unscreened_plasma_energy_over_polarisations_eV": 6.18, "polarisation_of_plasmon_and_onset": "none, as they are those of the mean ε", "lowest_plasmon_eV": 10.65, "interband_onset_eV": null, "reflectance_percent": {"450 nm": 76, "550 nm": 73, "633 nm": 71, "650 nm": 70}, "permittivity_at_633_nm": {"ε1": -14, "ε2": 22}, "dip_in_reflectance": {"wavelength_nm": 660, "reflectance_percent": 70}, "interband_ε2": {"0.5 eV": 90, "0.75 eV": 56, "1 eV": 41, "1.25 eV": 36, "1.5 eV": 27, "2 eV": 21, "3 eV": 8.3, "5 eV": 2.0}, "plasmonic_quality_−ε1/ε2_at_633_nm": 0.66, "colour_CIELAB": {"L*": 88, "a*": -1, "b*": -3, "C*": 3}, "sunlight_absorbed_by_an_opaque_piece_percent": 23, "daylight_through_a_10_nm_film_percent": 17, "width_of_hyperbolic_range_eV": 0.0, "absorption_of_a_small_sphere_in_water_um2_per_um3": {"400 to 700 nm": 9.6, "700 to 1350 nm": 3.3}, "mean_interband_ε2_from_800_to_2500_nm": 46}, "structure": {"cell": {"a": 10.078, "b": 4.546, "c": 8.486, "beta": 124.12}, "sites": [["Mg", "2a", 0, 0, 0], ["Mg", "4i", 0.3388, 0, 0.3241], ["Ag", "4i", 0.0552, 0, 0.3814], ["Ag", "4i", 0.2951, 0, 0.9475], ["Al", "4i", 0.3726, 0, 0.7029]], "relaxed_in": "r²SCAN", "starting_structure": "a calculated one from the Alexandria database"}, "ground_state": {"method": "r²SCAN", "program": "dft", "energy_above_hull_meV_per_atom": 62, "magnetic_order": "none"}, "notes_on_the_results": {"notes": ["The free electrons' plasma energy is 6.53 eV (6.7 nearly perpendicular to the ab plane, 6.7 along b and 6.2 at 9° from a). With the transitions between bands, the lowest plasmon lies at 10.65 eV, where the mean ε₁ rises through zero and ε₂, with the free electrons' part, is 1.2.", "The mean ε₂ of the transitions between bands is already over 1 at 0.3 eV, the lowest energy that is looked at, so no onset is given. A clear window, in which it stays under 1 just above the plasmon, is looked for only where the plasmon lies under 5 eV.", "At 633 nm, by axis, ε is −28 + 14i at 54° from a, −9.2 + 27i along b and −5.6 + 24i at 20° from c. Depending on the polarisation, the reflectance runs from 61 to 85%, a contrast of 24 points.", "Between 0.5 and 5 eV, a small sphere of it in water absorbs with its most prominent peak at 4.92 eV, where its cross-section for each volume is 258 μm² per μm³ and ε is −3.5 + 2.0i for the polarisation that absorbs most. The sphere's plasmon needs ε₁ near −3.5 and a small ε₂.", "The remaining notes are on the crystal's structure and ground state.", "Another structure of this formula, one from Alexandria in space group C2/m too but with its atoms arranged differently, lies 31 meV per atom below the crystal."]}, "run_times": {"this_property": ["r²SCAN single point with independent-particle optics (9 atoms, 375 k-points, 106 bands, k·p interpolation between the k-points): 2.1 min on 4 vCPUs (AMD EPYC)."]}}